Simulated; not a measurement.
{"series": "HfO2, in a cell of 32 formula units, as a (001) film", "what_changes": "the strain", "about": "These values are gathered from the members' own records, and the series may have further members that aren't given here. A pair of members is compared in the methods that have both. The methods disagree on it if two put it in opposite orders, each by more than any stated margin, and it's otherwise too close to tell if one is within that margin. Signs are counted likewise. A percentage is null where the mean size is within the margin. Agreement between methods doesn't show that they're right.", "quantities": [{"quantity": "the monoclinic (P2₁/c) phase's energy over that of the polar phase in the film's named orientation, in meV per formula unit", "methods_and_checks": ["DFT, from structures that the learned potential PET-MAD proposed. Each semilocal functional has its own relaxations, and any other method is a single point on those of r²SCAN+rVV10. A film is a bulk cell, strained from its own composition's stress-free polar phase. This phase takes its lowest orientation on that plane in r²SCAN+rVV10, while the polar one that it's set against isn't turned. The other methods mostly keep that orientation, which needn't be their lowest. The nearest checks against measurements follow, for r²SCAN+rVV10. The tetragonal phase's energy over the monoclinic's at 0 K, against the heats of that change in hot HfO2 and ZrO2: 28% too high on 2 values (mark 30%); the change is 98% off. This missed our marks. Whether the dopants with which one lab found a high remanent polarisation (Y, La, Sr, Ba, Nd, Sm and Er) favour polar over monoclinic HfO2, at 6.25%, more than those with a low one (Al, Ga, In, Mg, Co and Ni): 42 of 42 pairs go the right way. This met our marks. The order within either group wasn't tested. Which way HfO2's phases move with more Y, Sr, Ba, Mg or Ce, against experiment: 5 of 6 go the right way. This met our marks. The wrong one is Mg's."], "members": [{"member": "-3%", "r²SCAN+rVV10": -38.3, "r²SCAN": -55.1, "PBEsol": -53.2, "LDA": -41.9, "HSE06": -58.9, "RPA@r²SCAN": -33.9}, {"member": "-2%", "r²SCAN+rVV10": -36.4, "r²SCAN": -52.6, "PBEsol": -51.6, "LDA": -40.5, "HSE06": -56.7, "RPA@r²SCAN": -33.0}, {"member": "-1%", "r²SCAN+rVV10": -36.7, "r²SCAN": -52.2, "PBEsol": -52.2, "LDA": -41.6, "HSE06": -56.5, "RPA@r²SCAN": -34.5}, {"member": "0%", "r²SCAN+rVV10": -38.9, "r²SCAN": -53.4, "PBEsol": -54.6, "LDA": -44.7, "HSE06": -58.1, "RPA@r²SCAN": -38.0}, {"member": "1%", "r²SCAN+rVV10": -42.3, "r²SCAN": -55.6, "PBEsol": -58.2, "LDA": -49.4, "HSE06": -60.8, "RPA@r²SCAN": -42.7}, {"member": "2%", "r²SCAN+rVV10": -77.5, "r²SCAN": -95.2, "PBEsol": -92.9, "LDA": -82.9, "HSE06": -94.9, "RPA@r²SCAN": -79.7}, {"member": "3%", "r²SCAN+rVV10": -113.6, "r²SCAN": -127.9, "PBEsol": -127.6, "LDA": -121.0, "HSE06": -127.8, "RPA@r²SCAN": -116.6}], "agreement": {"margin": 2.0, "all methods": {"on_each_member's_sign": {"agree": 7, "disagree": 0}, "on_each_pair's_order": {"agree": 14, "disagree": 0, "too_close_to_tell": 7}}, "r²SCAN against r²SCAN+rVV10": {"on_each_member's_sign": {"agree": 7, "disagree": 0}, "on_each_pair's_order": {"agree": 14, "disagree": 0, "too_close_to_tell": 7}, "mean_difference": -15.5, "mean_absolute_difference_as_percent_of_the_mean_size": 28.2, "mean_absolute_difference_in_changes_between_members_as_percent_of_their_mean_size": 6.3}, "PBEsol against r²SCAN+rVV10": {"on_each_member's_sign": {"agree": 7, "disagree": 0}, "on_each_pair's_order": {"agree": 17, "disagree": 0, "too_close_to_tell": 4}, "mean_difference": -15.2, "mean_absolute_difference_as_percent_of_the_mean_size": 27.8, "mean_absolute_difference_in_changes_between_members_as_percent_of_their_mean_size": 2.4}, "LDA against r²SCAN+rVV10": {"on_each_member's_sign": {"agree": 7, "disagree": 0}, "on_each_pair's_order": {"agree": 17, "disagree": 0, "too_close_to_tell": 4}, "mean_difference": -5.47, "mean_absolute_difference_as_percent_of_the_mean_size": 10.0, "mean_absolute_difference_in_changes_between_members_as_percent_of_their_mean_size": 5.8}, "HSE06 against r²SCAN+rVV10": {"on_each_member's_sign": {"agree": 7, "disagree": 0}, "on_each_pair's_order": {"agree": 14, "disagree": 0, "too_close_to_tell": 7}, "mean_difference": -18.6, "mean_absolute_difference_as_percent_of_the_mean_size": 33.9, "mean_absolute_difference_in_changes_between_members_as_percent_of_their_mean_size": 8.3}, "RPA@r²SCAN against r²SCAN+rVV10": {"on_each_member's_sign": {"agree": 7, "disagree": 0}, "on_each_pair's_order": {"agree": 17, "disagree": 0, "too_close_to_tell": 4}, "mean_difference": 0.757, "mean_absolute_difference_as_percent_of_the_mean_size": 4.3, "mean_absolute_difference_in_changes_between_members_as_percent_of_their_mean_size": 11.3}}}, {"quantity": "the tetragonal (P4₂/nmc) phase's energy over that of the polar phase in the film's named orientation, in meV per formula unit", "methods_and_checks": ["DFT, from structures that the learned potential PET-MAD proposed. Each semilocal functional has its own relaxations, and any other method is a single point on those of r²SCAN+rVV10. A film is a bulk cell, strained from its own composition's stress-free polar phase. This phase takes its lowest orientation on that plane in r²SCAN+rVV10, while the polar one that it's set against isn't turned. The other methods mostly keep that orientation, which needn't be their lowest. The nearest checks against measurements follow, for r²SCAN+rVV10. The tetragonal phase's energy over the monoclinic's at 0 K, against the heats of that change in hot HfO2 and ZrO2: 28% too high on 2 values (mark 30%); the change is 98% off. This missed our marks. Whether the dopants with which one lab found a high remanent polarisation (Y, La, Sr, Ba, Nd, Sm and Er) favour polar over monoclinic HfO2, at 6.25%, more than those with a low one (Al, Ga, In, Mg, Co and Ni): 42 of 42 pairs go the right way. This met our marks. The order within either group wasn't tested. Which way HfO2's phases move with more Y, Sr, Ba, Mg or Ce, against experiment: 5 of 6 go the right way. This met our marks. The wrong one is Mg's."], "members": [{"member": "-3%", "r²SCAN+rVV10": 45.9, "r²SCAN": 47.5, "PBEsol": 41.0, "LDA": 32.7, "HSE06": 32.7, "RPA@r²SCAN": 39.3}, {"member": "-2%", "r²SCAN+rVV10": 74.9, "r²SCAN": 77.1, "PBEsol": 68.4, "LDA": 60.4, "HSE06": 61.9, "RPA@r²SCAN": 68.8}, {"member": "-1%", "r²SCAN+rVV10": 82.8, "r²SCAN": 84.7, "PBEsol": 76.3, "LDA": 69.3, "HSE06": 76.5, "RPA@r²SCAN": 75.0}, {"member": "0%", "r²SCAN+rVV10": 85.8, "r²SCAN": 85.9, "PBEsol": 80.2, "LDA": 76.8, "HSE06": 81.2, "RPA@r²SCAN": 83.0}, {"member": "1%", "r²SCAN+rVV10": 86.4, "r²SCAN": 85.0, "PBEsol": 81.9, "LDA": 82.0, "HSE06": 83.4, "RPA@r²SCAN": 88.3}, {"member": "2%", "note": "No value, as the tetragonal phase distorted past our own limits for counting it as that phase."}, {"member": "3%", "note": "No value, as the tetragonal phase relaxed to a structure nearer to the polar phase."}], "agreement": {"margin": 2.0, "all methods": {"on_each_member's_sign": {"agree": 5, "disagree": 0}, "on_each_pair's_order": {"agree": 7, "disagree": 0, "too_close_to_tell": 3}}, "r²SCAN against r²SCAN+rVV10": {"on_each_member's_sign": {"agree": 5, "disagree": 0}, "on_each_pair's_order": {"agree": 7, "disagree": 0, "too_close_to_tell": 3}, "mean_difference": 0.88, "mean_absolute_difference_as_percent_of_the_mean_size": 1.9, "mean_absolute_difference_in_changes_between_members_as_percent_of_their_mean_size": 9.8}, "PBEsol against r²SCAN+rVV10": {"on_each_member's_sign": {"agree": 5, "disagree": 0}, "on_each_pair's_order": {"agree": 9, "disagree": 0, "too_close_to_tell": 1}, "mean_difference": -5.6, "mean_absolute_difference_as_percent_of_the_mean_size": 7.5, "mean_absolute_difference_in_changes_between_members_as_percent_of_their_mean_size": 6.1}, "LDA against r²SCAN+rVV10": {"on_each_member's_sign": {"agree": 5, "disagree": 0}, "on_each_pair's_order": {"agree": 9, "disagree": 0, "too_close_to_tell": 1}, "mean_difference": -10.9, "mean_absolute_difference_as_percent_of_the_mean_size": 14.5, "mean_absolute_difference_in_changes_between_members_as_percent_of_their_mean_size": 26.9}, "HSE06 against r²SCAN+rVV10": {"on_each_member's_sign": {"agree": 5, "disagree": 0}, "on_each_pair's_order": {"agree": 9, "disagree": 0, "too_close_to_tell": 1}, "mean_difference": -8.02, "mean_absolute_difference_as_percent_of_the_mean_size": 10.7, "mean_absolute_difference_in_changes_between_members_as_percent_of_their_mean_size": 31.3}, "RPA@r²SCAN against r²SCAN+rVV10": {"on_each_member's_sign": {"agree": 5, "disagree": 0}, "on_each_pair's_order": {"agree": 9, "disagree": 0, "too_close_to_tell": 1}, "mean_difference": -4.28, "mean_absolute_difference_as_percent_of_the_mean_size": 6.7, "mean_absolute_difference_in_changes_between_members_as_percent_of_their_mean_size": 25.2}}}, {"quantity": "the best-oriented polar phase's energy over that of the polar phase in the film's named orientation, in meV per formula unit", "methods_and_checks": ["DFT, from structures that the learned potential PET-MAD proposed. Each semilocal functional has its own relaxations, and any other method is a single point on those of r²SCAN+rVV10. A film is a bulk cell, strained from its own composition's stress-free polar phase. This phase takes its lowest orientation on that plane in r²SCAN+rVV10, while the polar one that it's set against isn't turned. The other methods mostly keep that orientation, which needn't be their lowest. The nearest checks against measurements follow, for r²SCAN+rVV10. The tetragonal phase's energy over the monoclinic's at 0 K, against the heats of that change in hot HfO2 and ZrO2: 28% too high on 2 values (mark 30%); the change is 98% off. This missed our marks. Whether the dopants with which one lab found a high remanent polarisation (Y, La, Sr, Ba, Nd, Sm and Er) favour polar over monoclinic HfO2, at 6.25%, more than those with a low one (Al, Ga, In, Mg, Co and Ni): 42 of 42 pairs go the right way. This met our marks. The order within either group wasn't tested. Which way HfO2's phases move with more Y, Sr, Ba, Mg or Ce, against experiment: 5 of 6 go the right way. This met our marks. The wrong one is Mg's."], "members": [{"member": "-3%", "r²SCAN+rVV10": -67.8, "r²SCAN": -65.5, "PBEsol": -64.3, "LDA": -67.6, "HSE06": -77.4, "RPA@r²SCAN": -68.5}, {"member": "-2%", "r²SCAN+rVV10": -24.0, "r²SCAN": -22.9, "PBEsol": -22.9, "LDA": -24.3, "HSE06": -34.7, "RPA@r²SCAN": -24.8}, {"member": "-1%", "r²SCAN+rVV10": 0.0, "r²SCAN": 0.0, "PBEsol": 0.0, "LDA": 0.0, "HSE06": 0.0, "RPA@r²SCAN": 0.0}, {"member": "0%", "r²SCAN+rVV10": 0.0, "r²SCAN": 0.0, "PBEsol": 0.0, "LDA": 0.0, "HSE06": 0.0, "RPA@r²SCAN": 0.0}, {"member": "1%", "r²SCAN+rVV10": -5.0, "r²SCAN": -5.0, "PBEsol": -4.5, "LDA": -4.2, "HSE06": -2.7, "RPA@r²SCAN": -4.7}, {"member": "2%", "r²SCAN+rVV10": -13.2, "r²SCAN": -13.3, "PBEsol": -11.8, "LDA": -11.4, "HSE06": -10.2, "RPA@r²SCAN": -13.4}, {"member": "3%", "r²SCAN+rVV10": -23.3, "r²SCAN": -23.6, "PBEsol": -20.8, "LDA": -20.5, "HSE06": -20.0, "RPA@r²SCAN": -24.7}], "agreement": {"margin": 2.0, "all methods": {"on_each_member's_sign": {"agree": 5, "disagree": 0, "too_close_to_tell": 2}, "on_each_pair's_order": {"agree": 19, "disagree": 0, "too_close_to_tell": 2}}, "r²SCAN against r²SCAN+rVV10": {"on_each_member's_sign": {"agree": 5, "disagree": 0, "too_close_to_tell": 2}, "on_each_pair's_order": {"agree": 19, "disagree": 0, "too_close_to_tell": 2}, "mean_difference": 0.429, "mean_absolute_difference_as_percent_of_the_mean_size": 2.9, "mean_absolute_difference_in_changes_between_members_as_percent_of_their_mean_size": 3.8}, "PBEsol against r²SCAN+rVV10": {"on_each_member's_sign": {"agree": 5, "disagree": 0, "too_close_to_tell": 2}, "on_each_pair's_order": {"agree": 19, "disagree": 0, "too_close_to_tell": 2}, "mean_difference": 1.29, "mean_absolute_difference_as_percent_of_the_mean_size": 6.8, "mean_absolute_difference_in_changes_between_members_as_percent_of_their_mean_size": 6.1}, "LDA against r²SCAN+rVV10": {"on_each_member's_sign": {"agree": 5, "disagree": 0, "too_close_to_tell": 2}, "on_each_pair's_order": {"agree": 19, "disagree": 0, "too_close_to_tell": 2}, "mean_difference": 0.757, "mean_absolute_difference_as_percent_of_the_mean_size": 4.4, "mean_absolute_difference_in_changes_between_members_as_percent_of_their_mean_size": 5.1}, "HSE06 against r²SCAN+rVV10": {"on_each_member's_sign": {"agree": 5, "disagree": 0, "too_close_to_tell": 2}, "on_each_pair's_order": {"agree": 19, "disagree": 0, "too_close_to_tell": 2}, "mean_difference": -1.67, "mean_absolute_difference_as_percent_of_the_mean_size": 21.7, "mean_absolute_difference_in_changes_between_members_as_percent_of_their_mean_size": 25.8}, "RPA@r²SCAN against r²SCAN+rVV10": {"on_each_member's_sign": {"agree": 5, "disagree": 0, "too_close_to_tell": 2}, "on_each_pair's_order": {"agree": 19, "disagree": 0, "too_close_to_tell": 2}, "mean_difference": -0.4, "mean_absolute_difference_as_percent_of_the_mean_size": 2.6, "mean_absolute_difference_in_changes_between_members_as_percent_of_their_mean_size": 2.7}}}, {"quantity": "the polar phase's gap, in eV", "methods_and_checks": ["DFT, from structures that the learned potential PET-MAD proposed. Each semilocal functional has its own relaxations, and any other method is a single point on those of r²SCAN+rVV10. A film is a bulk cell, strained from its own composition's stress-free polar phase. The gap counts a defect's level. The nearest checks against measurements follow. The HSE06 gap, against a film of Hf0.5Zr0.5O2: 6% too high on 1 value (mark 10%). This met our marks."], "members": [{"member": "-3%", "r²SCAN+rVV10": 4.89, "r²SCAN": 4.91, "PBEsol": 4.28, "LDA": 4.24, "HSE06": 6.06, "G₀W₀@r²SCAN": 6.49}, {"member": "-2%", "r²SCAN+rVV10": 4.96, "r²SCAN": 4.97, "PBEsol": 4.35, "LDA": 4.32, "HSE06": 6.13, "G₀W₀@r²SCAN": 6.52}, {"member": "-1%", "r²SCAN+rVV10": 4.99, "r²SCAN": 4.99, "PBEsol": 4.39, "LDA": 4.37, "HSE06": 6.16, "G₀W₀@r²SCAN": 6.5}, {"member": "0%", "r²SCAN+rVV10": 4.97, "r²SCAN": 4.98, "PBEsol": 4.38, "LDA": 4.37, "HSE06": 6.14, "G₀W₀@r²SCAN": 6.47}, {"member": "1%", "r²SCAN+rVV10": 4.97, "r²SCAN": 4.98, "PBEsol": 4.38, "LDA": 4.36, "HSE06": 6.13, "G₀W₀@r²SCAN": 6.45}, {"member": "2%", "r²SCAN+rVV10": 4.97, "r²SCAN": 5.01, "PBEsol": 4.39, "LDA": 4.36, "HSE06": 6.14, "G₀W₀@r²SCAN": 6.44}, {"member": "3%", "r²SCAN+rVV10": 5.01, "r²SCAN": 5.06, "PBEsol": 4.43, "LDA": 4.38, "HSE06": 6.18, "G₀W₀@r²SCAN": 6.47}], "agreement": {"margin": 0.03, "all methods": {"on_each_member's_sign": {"agree": 7, "disagree": 0}, "on_each_pair's_order": {"agree": 0, "disagree": 6, "too_close_to_tell": 15}}, "r²SCAN against r²SCAN+rVV10": {"on_each_member's_sign": {"agree": 7, "disagree": 0}, "on_each_pair's_order": {"agree": 10, "disagree": 0, "too_close_to_tell": 11}, "mean_difference": 0.02, "mean_absolute_difference_as_percent_of_the_mean_size": 0.4, "mean_absolute_difference_in_changes_between_members_as_percent_of_their_mean_size": 52.4}, "PBEsol against r²SCAN+rVV10": {"on_each_member's_sign": {"agree": 7, "disagree": 0}, "on_each_pair's_order": {"agree": 10, "disagree": 0, "too_close_to_tell": 11}, "mean_difference": -0.594, "mean_absolute_difference_as_percent_of_the_mean_size": 12.0, "mean_absolute_difference_in_changes_between_members_as_percent_of_their_mean_size": 38.1}, "LDA against r²SCAN+rVV10": {"on_each_member's_sign": {"agree": 7, "disagree": 0}, "on_each_pair's_order": {"agree": 7, "disagree": 0, "too_close_to_tell": 14}, "mean_difference": -0.623, "mean_absolute_difference_as_percent_of_the_mean_size": 12.5, "mean_absolute_difference_in_changes_between_members_as_percent_of_their_mean_size": 54.8}, "HSE06 against r²SCAN+rVV10": {"on_each_member's_sign": {"agree": 7, "disagree": 0}, "on_each_pair's_order": {"agree": 10, "disagree": 0, "too_close_to_tell": 11}, "mean_difference": 1.17, "mean_absolute_difference_as_percent_of_the_mean_size": 23.5, "mean_absolute_difference_in_changes_between_members_as_percent_of_their_mean_size": 7.1}, "G₀W₀@r²SCAN against r²SCAN+rVV10": {"on_each_member's_sign": {"agree": 7, "disagree": 0}, "on_each_pair's_order": {"agree": 0, "disagree": 3, "too_close_to_tell": 18}, "mean_difference": 1.51, "mean_absolute_difference_as_percent_of_the_mean_size": 30.4, "mean_absolute_difference_in_changes_between_members_as_percent_of_their_mean_size": 150.0}}}, {"quantity": "the barrier to uniform reversal by the tetragonal structure, in meV per formula unit", "methods_and_checks": ["DFT, from structures that the learned potential PET-MAD proposed. Each semilocal functional has its own relaxations, and any other method is a single point on those of r²SCAN+rVV10. A film is a bulk cell, strained from its own composition's stress-free polar phase. A barrier is its top over the starting state, so it leaves out the larger climb from any lower structure on the way. Barriers have no measured values. The nearest checks against measurements follow, for r²SCAN+rVV10. The steepest slope of a uniform reversal's energy against its polarisation, on the route where it's least, against the coercive fields along c of (111) HfO2 films with Ce, Y or Zr: 7.7 times as large on 5 values (mark 50%). This missed our marks. Films switch by nuclei and moving walls."], "members": [{"member": "-3%", "r²SCAN+rVV10": 93.1, "r²SCAN": 92.5, "PBEsol": 84.5, "LDA": 81.2, "HSE06": 82.9, "RPA@r²SCAN": 85.5}, {"member": "-2%", "r²SCAN+rVV10": 90.6, "r²SCAN": 90.0, "PBEsol": 83.0, "LDA": 80.6, "HSE06": 81.9, "RPA@r²SCAN": 85.4}, {"member": "-1%", "r²SCAN+rVV10": 89.5, "r²SCAN": 88.6, "PBEsol": 82.8, "LDA": 81.5, "HSE06": 82.4, "RPA@r²SCAN": 86.8}, {"member": "0%", "r²SCAN+rVV10": 88.6, "r²SCAN": 87.1, "PBEsol": 82.9, "LDA": 83.2, "HSE06": 83.3, "RPA@r²SCAN": 88.2}, {"member": "1%", "r²SCAN+rVV10": 87.0, "r²SCAN": 85.0, "PBEsol": 82.4, "LDA": 84.5, "HSE06": 83.3, "RPA@r²SCAN": 90.0}, {"member": "2%", "r²SCAN+rVV10": 84.6, "r²SCAN": 82.1, "PBEsol": 81.0, "LDA": 84.7, "HSE06": 83.1, "RPA@r²SCAN": 90.3}, {"member": "3%", "note": "No value, for a reason that its own record gives."}], "agreement": {"margin": 2.0, "all methods": {"on_each_member's_sign": {"agree": 6, "disagree": 0}, "on_each_pair's_order": {"agree": 0, "disagree": 9, "too_close_to_tell": 6}}, "r²SCAN against r²SCAN+rVV10": {"on_each_member's_sign": {"agree": 6, "disagree": 0}, "on_each_pair's_order": {"agree": 11, "disagree": 0, "too_close_to_tell": 4}, "mean_difference": -1.35, "mean_absolute_difference_as_percent_of_the_mean_size": 1.5, "mean_absolute_difference_in_changes_between_members_as_percent_of_their_mean_size": 26.4}, "PBEsol against r²SCAN+rVV10": {"on_each_member's_sign": {"agree": 6, "disagree": 0}, "on_each_pair's_order": {"agree": 2, "disagree": 0, "too_close_to_tell": 13}, "mean_difference": -6.13, "mean_absolute_difference_as_percent_of_the_mean_size": 6.9, "mean_absolute_difference_in_changes_between_members_as_percent_of_their_mean_size": 64.6}, "LDA against r²SCAN+rVV10": {"on_each_member's_sign": {"agree": 6, "disagree": 0}, "on_each_pair's_order": {"agree": 0, "disagree": 6, "too_close_to_tell": 9}, "mean_difference": -6.28, "mean_absolute_difference_as_percent_of_the_mean_size": 7.1, "mean_absolute_difference_in_changes_between_members_as_percent_of_their_mean_size": 157.0}, "HSE06 against r²SCAN+rVV10": {"on_each_member's_sign": {"agree": 6, "disagree": 0}, "on_each_pair's_order": {"agree": 0, "disagree": 0, "too_close_to_tell": 15}, "mean_difference": -6.08, "mean_absolute_difference_as_percent_of_the_mean_size": 6.8, "mean_absolute_difference_in_changes_between_members_as_percent_of_their_mean_size": 111.3}, "RPA@r²SCAN against r²SCAN+rVV10": {"on_each_member's_sign": {"agree": 6, "disagree": 0}, "on_each_pair's_order": {"agree": 0, "disagree": 8, "too_close_to_tell": 7}, "mean_difference": -1.2, "mean_absolute_difference_as_percent_of_the_mean_size": 4.6, "mean_absolute_difference_in_changes_between_members_as_percent_of_their_mean_size": 172.3}}}, {"quantity": "the barrier to uniform reversal across the cation planes, in meV per formula unit", "methods_and_checks": ["DFT, from structures that the learned potential PET-MAD proposed. Each semilocal functional has its own relaxations, and any other method is a single point on those of r²SCAN+rVV10. A film is a bulk cell, strained from its own composition's stress-free polar phase. A barrier is its top over the starting state, so it leaves out the larger climb from any lower structure on the way. Barriers have no measured values. The nearest checks against measurements follow, for r²SCAN+rVV10. The steepest slope of a uniform reversal's energy against its polarisation, on the route where it's least, against the coercive fields along c of (111) HfO2 films with Ce, Y or Zr: 7.7 times as large on 5 values (mark 50%). This missed our marks. Films switch by nuclei and moving walls."], "members": [{"member": "-3%", "note": "Its own record lists a doubt. In LDA the band across the cation planes settled on another way than in r²SCAN+rVV10, so its top (123.8 meV per formula unit) isn't counted as this route's barrier.", "r²SCAN+rVV10": 155.3, "r²SCAN": 162.3, "PBEsol": 158.9, "HSE06": 175.1, "RPA@r²SCAN": 174.9}, {"member": "-2%", "note": "Its own record lists a doubt. In LDA the band across the cation planes settled on another way than in r²SCAN+rVV10, so its top (142.1 meV per formula unit) isn't counted as this route's barrier.", "r²SCAN+rVV10": 164.6, "r²SCAN": 173.9, "PBEsol": 168.0, "HSE06": 188.9, "RPA@r²SCAN": 181.8}, {"member": "-1%", "r²SCAN+rVV10": 168.9, "r²SCAN": 180.6, "PBEsol": 172.0, "LDA": 172.0, "HSE06": 197.2, "RPA@r²SCAN": 183.4}, {"member": "0%", "r²SCAN+rVV10": 169.9, "r²SCAN": 184.3, "PBEsol": 172.6, "LDA": 168.7, "HSE06": 202.0, "RPA@r²SCAN": 181.5}, {"member": "1%", "r²SCAN+rVV10": 169.6, "r²SCAN": 186.9, "PBEsol": 171.7, "LDA": 163.5, "HSE06": 205.0, "RPA@r²SCAN": 177.9}, {"member": "2%", "r²SCAN+rVV10": 169.7, "r²SCAN": 190.6, "PBEsol": 171.2, "LDA": 158.1, "HSE06": 208.5, "RPA@r²SCAN": 174.3}, {"member": "3%", "r²SCAN+rVV10": 172.9, "r²SCAN": 198.8, "PBEsol": 173.5, "LDA": 154.5, "HSE06": 215.5, "RPA@r²SCAN": 172.9}], "agreement": {"margin": 2.0, "all methods": {"on_each_member's_sign": {"agree": 7, "disagree": 0}, "on_each_pair's_order": {"agree": 4, "disagree": 13, "too_close_to_tell": 4}}, "r²SCAN against r²SCAN+rVV10": {"on_each_member's_sign": {"agree": 7, "disagree": 0}, "on_each_pair's_order": {"agree": 15, "disagree": 0, "too_close_to_tell": 6}, "mean_difference": 15.2, "mean_absolute_difference_as_percent_of_the_mean_size": 9.1, "mean_absolute_difference_in_changes_between_members_as_percent_of_their_mean_size": 133.2}, "PBEsol against r²SCAN+rVV10": {"on_each_member's_sign": {"agree": 7, "disagree": 0}, "on_each_pair's_order": {"agree": 12, "disagree": 0, "too_close_to_tell": 9}, "mean_difference": 2.43, "mean_absolute_difference_as_percent_of_the_mean_size": 1.5, "mean_absolute_difference_in_changes_between_members_as_percent_of_their_mean_size": 21.5}, "HSE06 against r²SCAN+rVV10": {"on_each_member's_sign": {"agree": 7, "disagree": 0}, "on_each_pair's_order": {"agree": 15, "disagree": 0, "too_close_to_tell": 6}, "mean_difference": 31.6, "mean_absolute_difference_as_percent_of_the_mean_size": 18.9, "mean_absolute_difference_in_changes_between_members_as_percent_of_their_mean_size": 162.8}, "RPA@r²SCAN against r²SCAN+rVV10": {"on_each_member's_sign": {"agree": 7, "disagree": 0}, "on_each_pair's_order": {"agree": 4, "disagree": 6, "too_close_to_tell": 11}, "mean_difference": 10.8, "mean_absolute_difference_as_percent_of_the_mean_size": 6.5, "mean_absolute_difference_in_changes_between_members_as_percent_of_their_mean_size": 140.5}, "LDA against r²SCAN+rVV10": {"on_each_member's_sign": {"agree": 5, "disagree": 0}, "on_each_pair's_order": {"agree": 0, "disagree": 4, "too_close_to_tell": 6}, "mean_difference": -6.84, "mean_absolute_difference_as_percent_of_the_mean_size": 4.7, "mean_absolute_difference_in_changes_between_members_as_percent_of_their_mean_size": null}}}, {"quantity": "the barrier on the lowest free path found, in meV per formula unit", "methods_and_checks": ["DFT, from structures that the learned potential PET-MAD proposed. Each semilocal functional has its own relaxations, and any other method is a single point on those of r²SCAN+rVV10. A film is a bulk cell, strained from its own composition's stress-free polar phase. A barrier is its top over the starting state, so it leaves out the larger climb from any lower structure on the way. On a free path the rows of atoms needn't reverse in step, so its barrier depends on the cell's size. The main method is r²SCAN+rVV10. The other methods have only the saddle that is highest in the main one. Barriers have no measured values. The nearest checks against measurements follow, for r²SCAN+rVV10. The steepest slope of a uniform reversal's energy against its polarisation, on the route where it's least, against the coercive fields along c of (111) HfO2 films with Ce, Y or Zr: 7.7 times as large on 5 values (mark 50%). This missed our marks. Films switch by nuclei and moving walls."], "members": [{"member": "-3%", "note": "Its own record lists a doubt. In PET-MAD the free path passes through a structure 59 meV per formula unit below both polar states. The barrier that is given counts from the start, and the climb out of that structure is larger.", "r²SCAN+rVV10": 29.8, "r²SCAN": 30.5, "PBEsol": 29.2, "LDA": 31.2, "HSE06": 32.4}, {"member": "-2%", "r²SCAN+rVV10": 33.2, "r²SCAN": 34.0, "PBEsol": 32.2, "LDA": 34.0, "HSE06": 36.1}, {"member": "-1%", "r²SCAN+rVV10": 35.9, "r²SCAN": 35.7, "PBEsol": 32.8, "LDA": 35.6, "HSE06": 38.0}, {"member": "0%", "r²SCAN+rVV10": 38.2, "r²SCAN": 38.5, "PBEsol": 34.8, "LDA": 37.0, "HSE06": 40.7}, {"member": "1%", "r²SCAN+rVV10": 40.4, "r²SCAN": 41.4, "PBEsol": 36.7, "LDA": 37.9, "HSE06": 43.4}, {"member": "2%", "note": "Its rows are in step at its top. Its own record lists a doubt. In PET-MAD the free path passes through a structure 68 meV per formula unit below both polar states. The barrier that is given counts from the start, and the climb out of that structure is larger. On the free path HSE06 has only a point at the r²SCAN+rVV10 top, and is much lower there. Its own top may lie elsewhere on that path and be higher.", "r²SCAN+rVV10": 30.8, "r²SCAN": 17.7, "PBEsol": 26.7, "LDA": 43.5, "HSE06": 16.4}, {"member": "3%", "note": "Its rows are in step at its top. Its own record lists a doubt. In PET-MAD the free path passes through a structure 121 meV per formula unit below both polar states. The barrier that is given counts from the start, and the climb out of that structure is larger. On the free path HSE06 has only a point at the r²SCAN+rVV10 top, and is much lower there. Its own top may lie elsewhere on that path and be higher.", "r²SCAN+rVV10": 10.3, "r²SCAN": 2.5, "PBEsol": 8.4, "LDA": 21.6, "HSE06": 0.4}], "agreement": {"margin": 2.0, "all methods": {"on_each_member's_sign": {"agree": 6, "disagree": 0, "too_close_to_tell": 1}, "on_each_pair's_order": {"agree": 13, "disagree": 5, "too_close_to_tell": 3}}, "r²SCAN against r²SCAN+rVV10": {"on_each_member's_sign": {"agree": 7, "disagree": 0}, "on_each_pair's_order": {"agree": 19, "disagree": 0, "too_close_to_tell": 2}, "mean_difference": -2.61, "mean_absolute_difference_as_percent_of_the_mean_size": 10.9, "mean_absolute_difference_in_changes_between_members_as_percent_of_their_mean_size": 53.8}, "PBEsol against r²SCAN+rVV10": {"on_each_member's_sign": {"agree": 7, "disagree": 0}, "on_each_pair's_order": {"agree": 17, "disagree": 0, "too_close_to_tell": 4}, "mean_difference": -2.54, "mean_absolute_difference_as_percent_of_the_mean_size": 8.1, "mean_absolute_difference_in_changes_between_members_as_percent_of_their_mean_size": 15.5}, "LDA against r²SCAN+rVV10": {"on_each_member's_sign": {"agree": 7, "disagree": 0}, "on_each_pair's_order": {"agree": 13, "disagree": 4, "too_close_to_tell": 4}, "mean_difference": 3.17, "mean_absolute_difference_as_percent_of_the_mean_size": 13.8, "mean_absolute_difference_in_changes_between_members_as_percent_of_their_mean_size": 64.4}, "HSE06 against r²SCAN+rVV10": {"on_each_member's_sign": {"agree": 6, "disagree": 0, "too_close_to_tell": 1}, "on_each_pair's_order": {"agree": 19, "disagree": 0, "too_close_to_tell": 2}, "mean_difference": -1.6, "mean_absolute_difference_as_percent_of_the_mean_size": 17.1, "mean_absolute_difference_in_changes_between_members_as_percent_of_their_mean_size": 69.8}}}, {"quantity": "the polarisation that reverses by the tetragonal structure, in μC/cm²", "methods_and_checks": ["DFT, from structures that the learned potential PET-MAD proposed. Each semilocal functional has its own relaxations, and any other method is a single point on those of r²SCAN+rVV10. A film is a bulk cell, strained from its own composition's stress-free polar phase. The nearest checks against measurements follow, for r²SCAN+rVV10. The polarisation by the tetragonal route, against spontaneous ones inferred from Y-doped HfO2 films: 12% off on 3 values (mark 20%). This met our marks. That polarisation, against √3 times the remanent one of (111) HfO2 films with Ce, Y or Zr: 2.1 times as large on 5 values (mark 20%); the changes are 46% off; 2 of 2 go the right way. This missed our marks. A remanent value counts only the part of a film that is polar and switches."], "members": [{"member": "-3%", "r²SCAN+rVV10": 63.7, "r²SCAN": 62.0, "PBEsol": 63.6, "LDA": 65.1}, {"member": "-2%", "r²SCAN+rVV10": 60.4, "r²SCAN": 58.7, "PBEsol": 60.4, "LDA": 62.2}, {"member": "-1%", "r²SCAN+rVV10": 57.2, "r²SCAN": 55.4, "PBEsol": 57.5, "LDA": 59.6}, {"member": "0%", "r²SCAN+rVV10": 54.0, "r²SCAN": 52.1, "PBEsol": 54.4, "LDA": 56.8}, {"member": "1%", "r²SCAN+rVV10": 50.5, "r²SCAN": 48.4, "PBEsol": 51.1, "LDA": 53.9}, {"member": "2%", "r²SCAN+rVV10": 46.4, "r²SCAN": 43.9, "PBEsol": 47.1, "LDA": 50.6}, {"member": "3%", "r²SCAN+rVV10": 41.3, "r²SCAN": 38.0, "PBEsol": 42.1, "LDA": 46.7}], "agreement": {"margin": 0.3, "all methods": {"on_each_member's_sign": {"agree": 7, "disagree": 0}, "on_each_pair's_order": {"agree": 21, "disagree": 0}}, "r²SCAN against r²SCAN+rVV10": {"on_each_member's_sign": {"agree": 7, "disagree": 0}, "on_each_pair's_order": {"agree": 21, "disagree": 0}, "mean_difference": -2.14, "mean_absolute_difference_as_percent_of_the_mean_size": 4.0, "mean_absolute_difference_in_changes_between_members_as_percent_of_their_mean_size": 6.6}, "PBEsol against r²SCAN+rVV10": {"on_each_member's_sign": {"agree": 7, "disagree": 0}, "on_each_pair's_order": {"agree": 21, "disagree": 0}, "mean_difference": 0.386, "mean_absolute_difference_as_percent_of_the_mean_size": 0.8, "mean_absolute_difference_in_changes_between_members_as_percent_of_their_mean_size": 4.3}, "LDA against r²SCAN+rVV10": {"on_each_member's_sign": {"agree": 7, "disagree": 0}, "on_each_pair's_order": {"agree": 21, "disagree": 0}, "mean_difference": 3.06, "mean_absolute_difference_as_percent_of_the_mean_size": 5.7, "mean_absolute_difference_in_changes_between_members_as_percent_of_their_mean_size": 17.5}}}, {"quantity": "the polarisation that reverses across the cation planes, in μC/cm²", "methods_and_checks": ["DFT, from structures that the learned potential PET-MAD proposed. Each semilocal functional has its own relaxations, and any other method is a single point on those of r²SCAN+rVV10. A film is a bulk cell, strained from its own composition's stress-free polar phase. The nearest checks against measurements follow, for r²SCAN+rVV10. The polarisation by the tetragonal route, against spontaneous ones inferred from Y-doped HfO2 films: 12% off on 3 values (mark 20%). This met our marks. That polarisation, against √3 times the remanent one of (111) HfO2 films with Ce, Y or Zr: 2.1 times as large on 5 values (mark 20%); the changes are 46% off; 2 of 2 go the right way. This missed our marks. A remanent value counts only the part of a film that is polar and switches."], "members": [{"member": "-3%", "r²SCAN+rVV10": 66.0, "r²SCAN": 67.0, "PBEsol": 66.3, "LDA": 67.0}, {"member": "-2%", "r²SCAN+rVV10": 66.7, "r²SCAN": 67.8, "PBEsol": 66.7, "LDA": 67.1}, {"member": "-1%", "r²SCAN+rVV10": 67.3, "r²SCAN": 68.4, "PBEsol": 67.2, "LDA": 67.2}, {"member": "0%", "r²SCAN+rVV10": 68.1, "r²SCAN": 69.3, "PBEsol": 67.7, "LDA": 67.4}, {"member": "1%", "r²SCAN+rVV10": 69.2, "r²SCAN": 70.6, "PBEsol": 68.7, "LDA": 67.9}, {"member": "2%", "r²SCAN+rVV10": 70.9, "r²SCAN": 72.8, "PBEsol": 70.3, "LDA": 68.8}, {"member": "3%", "r²SCAN+rVV10": 73.7, "r²SCAN": 76.4, "PBEsol": 73.0, "LDA": 70.4}], "agreement": {"margin": 0.3, "all methods": {"on_each_member's_sign": {"agree": 7, "disagree": 0}, "on_each_pair's_order": {"agree": 16, "disagree": 0, "too_close_to_tell": 5}}, "r²SCAN against r²SCAN+rVV10": {"on_each_member's_sign": {"agree": 7, "disagree": 0}, "on_each_pair's_order": {"agree": 21, "disagree": 0}, "mean_difference": 1.49, "mean_absolute_difference_as_percent_of_the_mean_size": 2.2, "mean_absolute_difference_in_changes_between_members_as_percent_of_their_mean_size": 21.0}, "PBEsol against r²SCAN+rVV10": {"on_each_member's_sign": {"agree": 7, "disagree": 0}, "on_each_pair's_order": {"agree": 21, "disagree": 0}, "mean_difference": -0.286, "mean_absolute_difference_as_percent_of_the_mean_size": 0.5, "mean_absolute_difference_in_changes_between_members_as_percent_of_their_mean_size": 13.8}, "LDA against r²SCAN+rVV10": {"on_each_member's_sign": {"agree": 7, "disagree": 0}, "on_each_pair's_order": {"agree": 16, "disagree": 0, "too_close_to_tell": 5}, "mean_difference": -0.871, "mean_absolute_difference_as_percent_of_the_mean_size": 1.8, "mean_absolute_difference_in_changes_between_members_as_percent_of_their_mean_size": 57.2}}}]}